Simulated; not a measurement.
{"formula": "La7Y5Nb4O28", "space_group": "Pm", "property": "electric field gradients and quadrupole couplings", "method": {"name": "r²SCAN", "program": "dft", "known_error": "In our tests on 74 crystals, 83 quadrupole couplings of various elements lay typically 10% from the measured ones, and within 25% four times in five, though small ones can be far off."}, "notes": ["The gradients are for atoms at rest. Vzz is the tensor's principal value of largest size. A coupling is the size of eQVzz/h, for the isotope's tabulated quadrupole moment Q (Stone, IAEA, INDC(NDS)-0833, 2021). A site's number counts its element's sites in the structure's order.", "The remaining notes are on the crystal's structure and ground state.", "In a wide-gap oxide of Ti, V, Nb, Ta, Mo or W, the gap in r²SCAN is typically 0 to 15% below the measured edge of absorption, by our tests."], "caution": "Some of these results are doubtful; see the notes after them.", "structure": {"cell": {"a": 6.581, "b": 7.7, "c": 12.609, "beta": 100.09}, "sites": [["La", "1a", 0, 0, 0], ["La", "1a", 0.2392, 0, 0.7635], ["La", "1a", 0.5055, 0, 0.4957], ["La", "2c", 0.2208, 0.2531, 0.2497], ["La", "2c", 0.7236, 0.2558, 0.749], ["Y", "1a", 0.7367, 0, 0.2625], ["Y", "1b", 0.2059, 0.5, 0.7298], ["Y", "1b", 0.4348, 0.5, 0.4953], ["Y", "1b", 0.7061, 0.5, 0.2293], ["Y", "1b", 0.9402, 0.5, 0.9978], ["Nb", "2c", 0.4743, 0.2544, 0.9992], ["Nb", "2c", 0.9686, 0.2554, 0.4946], ["O", "1a", 0.0167, 0, 0.1879], ["O", "1a", 0.3995, 0, 0.9713], ["O", "1a", 0.4332, 0, 0.3113], ["O", "1a", 0.5305, 0, 0.6823], ["O", "1a", 0.8955, 0, 0.4694], ["O", "1a", 0.9208, 0, 0.8152], ["O", "1b", 0.0044, 0.5, 0.1752], ["O", "1b", 0.068, 0.5, 0.525], ["O", "1b", 0.4301, 0.5, 0.314], ["O", "1b", 0.5023, 0.5, 0.6726], ["O", "1b", 0.5697, 0.5, 0.0363], ["O", "1b", 0.9325, 0.5, 0.8165], ["O", "2c", 0.0594, 0.2312, 0.6541], ["O", "2c", 0.1974, 0.2891, 0.0324], ["O", "2c", 0.2542, 0.232, 0.4573], ["O", "2c", 0.3806, 0.2903, 0.8423], ["O", "2c", 0.5747, 0.2164, 0.1545], ["O", "2c", 0.6925, 0.2919, 0.5261], ["O", "2c", 0.7579, 0.2367, 0.9589], ["O", "2c", 0.8749, 0.2811, 0.3379]], "relaxed_in": "r²SCAN", "starting_structure": "a guess, made by putting other elements into another crystal's structure, and relaxing or resizing it with learned potentials"}, "values": {"sites": {"La1": {"Vzz_1e21_V_per_m2": 18.6, "asymmetry": 0.77, "isotope": "139La", "quadrupole_coupling_size_MHz": 92.8, "highest_NQR_line_MHz": 18.6}, "La2": {"Vzz_1e21_V_per_m2": 16.3, "asymmetry": 0.96, "isotope": "139La", "quadrupole_coupling_size_MHz": 81.2, "highest_NQR_line_MHz": 15.7}, "La3": {"Vzz_1e21_V_per_m2": -17.0, "asymmetry": 0.99, "isotope": "139La", "quadrupole_coupling_size_MHz": 84.8, "highest_NQR_line_MHz": 16.2}, "La4": {"Vzz_1e21_V_per_m2": 17.6, "asymmetry": 0.88, "isotope": "139La", "quadrupole_coupling_size_MHz": 87.8, "highest_NQR_line_MHz": 17.3}, "La5": {"Vzz_1e21_V_per_m2": 17.5, "asymmetry": 0.97, "isotope": "139La", "quadrupole_coupling_size_MHz": 87.0, "highest_NQR_line_MHz": 16.8}, "Y1": {"Vzz_1e21_V_per_m2": -12.7, "asymmetry": 0.72}, "Y2": {"Vzz_1e21_V_per_m2": -9.56, "asymmetry": 0.73}, "Y3": {"Vzz_1e21_V_per_m2": -7.71, "asymmetry": 0.8}, "Y4": {"Vzz_1e21_V_per_m2": -9.99, "asymmetry": 0.42}, "Y5": {"Vzz_1e21_V_per_m2": 8.63, "asymmetry": 0.97}, "Nb1": {"Vzz_1e21_V_per_m2": 11.1, "asymmetry": 0.45, "Vzz_axis": "at 72° to its shortest bond (to O)", "isotope": "93Nb", "quadrupole_coupling_size_MHz": 85.8, "highest_NQR_line_MHz": 14.1}, "Nb2": {"Vzz_1e21_V_per_m2": 11.2, "asymmetry": 0.39, "Vzz_axis": "at 72° to its shortest bond (to O)", "isotope": "93Nb", "quadrupole_coupling_size_MHz": 86.6, "highest_NQR_line_MHz": 14.3}, "O1": {"Vzz_1e21_V_per_m2": -0.53, "asymmetry": 0.02, "isotope": "17O", "quadrupole_coupling_size_MHz": 0.326, "highest_NQR_line_MHz": 0.098}, "O2": {"Vzz_1e21_V_per_m2": -1.62, "asymmetry": 0.04, "isotope": "17O", "quadrupole_coupling_size_MHz": 1.0, "highest_NQR_line_MHz": 0.3}, "O3": {"Vzz_1e21_V_per_m2": -2.05, "asymmetry": 0.45, "isotope": "17O", "quadrupole_coupling_size_MHz": 1.27, "highest_NQR_line_MHz": 0.367}, "O4": {"Vzz_1e21_V_per_m2": -0.96, "asymmetry": 0.79, "isotope": "17O", "quadrupole_coupling_size_MHz": 0.591, "highest_NQR_line_MHz": 0.162}, "O5": {"Vzz_1e21_V_per_m2": -1.5, "asymmetry": 0.21, "isotope": "17O", "quadrupole_coupling_size_MHz": 0.926, "highest_NQR_line_MHz": 0.276}, "O6": {"Vzz_1e21_V_per_m2": 1.69, "asymmetry": 0.83, "isotope": "17O", "quadrupole_coupling_size_MHz": 1.05, "highest_NQR_line_MHz": 0.285}, "O7": {"Vzz_1e21_V_per_m2": -1.83, "asymmetry": 0.36, "isotope": "17O", "quadrupole_coupling_size_MHz": 1.13, "highest_NQR_line_MHz": 0.332}, "O8": {"Vzz_1e21_V_per_m2": -1.69, "asymmetry": 0.18, "isotope": "17O", "quadrupole_coupling_size_MHz": 1.05, "highest_NQR_line_MHz": 0.312}, "O9": {"Vzz_1e21_V_per_m2": -0.56, "asymmetry": 0.69, "isotope": "17O", "quadrupole_coupling_size_MHz": 0.346, "highest_NQR_line_MHz": 0.096}, "O10": {"Vzz_1e21_V_per_m2": -1.97, "asymmetry": 0.34, "isotope": "17O", "quadrupole_coupling_size_MHz": 1.22, "highest_NQR_line_MHz": 0.358}, "O11": {"Vzz_1e21_V_per_m2": -1.37, "asymmetry": 0.54, "isotope": "17O", "quadrupole_coupling_size_MHz": 0.847, "highest_NQR_line_MHz": 0.242}, "O12": {"Vzz_1e21_V_per_m2": -0.57, "asymmetry": 0.36, "isotope": "17O", "quadrupole_coupling_size_MHz": 0.356, "highest_NQR_line_MHz": 0.104}, "O13": {"Vzz_1e21_V_per_m2": 1.51, "asymmetry": 0.88, "isotope": "17O", "quadrupole_coupling_size_MHz": 0.935, "highest_NQR_line_MHz": 0.252}, "O14": {"Vzz_1e21_V_per_m2": 1.62, "asymmetry": 0.6, "isotope": "17O", "quadrupole_coupling_size_MHz": 1.0, "highest_NQR_line_MHz": 0.283}, "O15": {"Vzz_1e21_V_per_m2": 1.29, "asymmetry": 0.67, "isotope": "17O", "quadrupole_coupling_size_MHz": 0.796, "highest_NQR_line_MHz": 0.222}, "O16": {"Vzz_1e21_V_per_m2": 1.49, "asymmetry": 0.58, "isotope": "17O", "quadrupole_coupling_size_MHz": 0.924, "highest_NQR_line_MHz": 0.262}, "O17": {"Vzz_1e21_V_per_m2": 1.75, "asymmetry": 0.63, "isotope": "17O", "quadrupole_coupling_size_MHz": 1.08, "highest_NQR_line_MHz": 0.305}, "O18": {"Vzz_1e21_V_per_m2": 1.82, "asymmetry": 0.57, "isotope": "17O", "quadrupole_coupling_size_MHz": 1.12, "highest_NQR_line_MHz": 0.319}, "O19": {"Vzz_1e21_V_per_m2": 1.12, "asymmetry": 0.55, "isotope": "17O", "quadrupole_coupling_size_MHz": 0.691, "highest_NQR_line_MHz": 0.197}, "O20": {"Vzz_1e21_V_per_m2": 1.72, "asymmetry": 0.58, "isotope": "17O", "quadrupole_coupling_size_MHz": 1.06, "highest_NQR_line_MHz": 0.301}}}, "ground_state": {"method": "r²SCAN", "program": "dft", "energy_above_hull_meV_per_atom": 0, "magnetic_order": "none"}, "notes_on_the_results": {"notes": ["By Löwdin's projections, Nb1's d orbitals hold 3.01 electrons, and dxy + dx²−y² − (dxz + dyz)/2 − dz² is +0.09, with z along the axis of Vzz; Nb2's d orbitals hold 3.01 electrons, and dxy + dx²−y² − (dxz + dyz)/2 − dz² is +0.08, with z along the axis of Vzz. These counts move charge from anions to cations, so they compare only between sites with like neighbours, and to about 0.03 electron. A positive imbalance makes Vzz more positive, but uneven p orbitals, which aren't counted, often outweigh it.", "Where the asymmetry is near 1, Vzz's sign and axis say little.", "The remaining notes are on the crystal's structure and ground state.", "The crystal's relaxation began in space group P1 with 44 atoms in the primitive cell, and ended within 0.03 Å of the higher symmetry of space group Pm."]}, "run_times": {"this_property": ["r²SCAN single point with electric field gradients (44 atoms, 72 k-points): 65 s on 16 vCPUs (AMD EPYC).", "r²SCAN single point (44 atoms, 72 k-points): 87 s on 16 vCPUs (AMD EPYC).", "Together these used 41 vCPU-minutes."]}}